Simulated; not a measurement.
{"formula": "BaSr(SeO3)2", "space_group": "R-3", "property": "band gap", "method": {"name": "HSE06, without phonons or spin–orbit coupling, but for the values that name the coupling", "program": "dft", "known_error": "In our tests on crystals other than halides to which it gave 4 to 6 eV, HSE06 missed 14 measured band gaps by 0.4 eV on average, nearly always too narrow, and 28 edges of absorption by as much, either way."}, "notes": ["HSE06's band edges were sought on its k-mesh, at points where the ground state's bands lie at or near their edges, and where its own levels pointed to a narrower gap. So a place that symmetry doesn't fix is usually taken from those bands, and is only rough.", "Coordinates of k are in the reciprocal axes of the conventional cell."], "structure": {"cell": {"a": 5.862, "c": 18.12}, "sites": [["Ba", "3a", 0, 0, 0], ["Sr", "3b", 0, 0, 0.5], ["Se", "6c", 0, 0, 0.2084], ["O", "18f", 0.034, 0.2795, 0.2475]], "relaxed_in": "r²SCAN", "starting_structure": "a calculated one from the Alexandria database"}, "values": {"band_gap_eV": 5.66, "gap_type": "indirect", "valence_top_at": "zone-boundary point k = (0, 0, 1.5)", "conduction_bottom_at": "near k = (0.54, −0.29, 0.91)", "least_direct_gap_eV": 5.95, "least_direct_gap_at": "near k = (0.44, −0.21, 1.14)", "band_gap_with_spin_orbit_eV": 5.65}, "ground_state": {"method": "r²SCAN", "program": "dft", "energy_above_hull_meV_per_atom": 95, "band_gap_eV": 4.72, "magnetic_order": "none"}, "notes_on_the_results": {"notes": ["The gap with spin–orbit coupling is HSE06's, less the 0.01 eV that the coupling takes from the gap in r²SCAN on this structure."]}, "run_times": {"this_property": ["HSE06 single point with band energies (10 atoms, 32 k-points, bands at 2 k-points): 12 s on 16 vCPUs (AMD EPYC).", "r²SCAN+SOC single point with band energies (10 atoms, 4×4×4 k-mesh, with a search for the band edges over many further k-points): 9 s on 16 vCPUs (AMD EPYC).", "Together these used 5.6 vCPU-minutes.", "Of these, the runs added for a study of the band edges with spin–orbit coupling (methods run: r²SCAN+SOC) used 2.4 vCPU-minutes.", "A calculation may also rest on runs that weren't added for it."]}}